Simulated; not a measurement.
{"material": "ZrPd₃ on AlGaAs₂(001)", "family": "metallic compounds on III–V and II–VI semiconductors", "design": {"semiconductor": "AlGaAs2", "face": "(001)", "contact": "ZrPd3"}, "name": "ZrPd₃ on AlGaAs₂(001)", "semiconductor": "AlGaAs2", "semiconductor_face": "(001)", "contact": "ZrPd3", "contact_structure": "relaxed from COD 1523504", "contact_space_group": "P6_3/mmc", "spin": "none, so any magnetic order is left out", "terminating_element": null, "segregated_element": null, "method": "Periodic cells of alternating semiconductor and contact, each with two interfaces and its own orientation of the contact, which takes the strain. The learned potential PET-MAD chose each cell's endings and arrangement. Our DFT code then relaxed all but the semiconductor's middle in r²SCAN (PAW, 480 eV). A barrier joins r²SCAN's Fermi level to the bulk's HSE06 band edges through the electrostatic potential in that middle, with spin–orbit coupling in the valence edge. It and the interface energy are means of the cell's two interfaces. The interface energy is against the bulk semiconductor and the strained contact, whose strain energy is the learned potential's, at the chemical potentials given, which are in the middle of any range that is left free, and against the pure element for any added atoms. That with no reservoir has each cell at the potentials that favour it least, of those that the two crystals allow with the difference between the two mixed elements held as given. A relaxation has settled once its forces are under 0.12 eV/Å and the next step promises under 0.03 eV, or once they are under 0.35 eV/Å and two steps have gained under 0.03 eV.", "check_against_measurements": {"summary": "This method failed its comparison with measurements on such contacts. Against 47 published barriers of cleanly laid contacts on III–V crystals, nearly all pure metals and two on an antimony-covered face, it was 0.30 eV off (root mean square), and 0.19 eV too low on average. The difference between two contacts on one crystal was 0.22 eV off, which is worse than the 0.17 eV of predicting none, though the difference between two semiconductors under one metal did beat that. These compounds, the ordered alloys and interface energies are unchecked. So these values are this method's, and aren't known to be a real contact's.", "properties": {}}, "notes": ["with one cell, the barrier is that of the arrangement found, and another search could give a different one", "arsenic's chemical potential is against its layers as r²SCAN relaxed them, which lie much further apart than in grey arsenic", "every interface is clean and at 0 K; the search lets the outer 3 to 4 Å of each crystal mix, which for a reactive metal can take up most or all of the contact, as that may be only 11 Å thick", "the search is short and can miss the lowest arrangement, and the barriers have no image lowering or band bending", "the k-mesh is shifted to leave out the zone's centre, so states at a band's very edge aren't sampled; a negative barrier means that the Fermi level lies in the band, and its size is rough", "VASP supplied the band edges' small steps from the k-mesh to the true extrema, and the spin–orbit shift", "the two mixed elements' chemical potentials differ as the energies of formation of AlAs and GaAs do, or as nearly as the contact allows", "AlGaAs₂ is an ordered crystal, which stands for the alloy with equal parts", "a parent compound's calculated gap is 0.2 to 0.4 eV too narrow, so this crystal's is probably narrower than the real alloy's"], "caution": "Some of these results are doubtful; see the notes after them.", "electron_barrier_eV": 1.0, "hole_barrier_eV": 0.74, "hse06_band_gap_eV": 1.74, "interface_energy_J_per_m2": 1.11, "interface_energy_with_no_reservoir_J_per_m2": 1.34, "values_are": "means over the cells", "cells_without_a_result": 0, "barrier_standard_error_eV": 0.14, "barrier_standard_error_is": "from the 0.14 eV by which such a contact's cells usually scatter", "chemical_potentials_against_the_elements_eV": {"Al": -0.79, "Ga": -0.45, "As": -0.45, "Zr": -1.72, "Pd": -0.57}, "cells": [{"contact_face": "(0001)", "contact_strains_percent": [0.6, -3.2], "area_angstrom2": 80.6, "formula": "Al20As45Ga20Pd81Zr27", "electron_barrier_eV": 1.0, "hole_barrier_eV": 0.74, "interface_energy_J_per_m2": 1.11, "rough_electron_barriers_at_the_semiconductors_upper_and_lower_faces_from_the_field_in_its_middle_eV": [0.94, 1.06], "k_mesh": [6, 2, 1], "largest_force_eV_per_angstrom": 0.061, "relaxation_settled": true, "thickest_mixed_layer_angstrom": 0.0, "contact_atoms": 108, "contact_atoms_over_3.6_angstrom_from_the_semiconductors": 84, "structure_from_the_learned_potential": {"lattice_angstrom": [[4.015, 4.015, 0.0], [-12.044, 8.029, 0.0], [2.589, -2.515, 45.674]], "species": ["Pd", "Pd", "Pd", "Pd", "Pd", "Pd", "Pd", "Pd", "Zr", "Pd", "Zr", "Zr", "Zr", "Pd", "Pd", "Pd", "Zr", "Pd", "Pd", "Zr", "Pd", "Pd", "Pd", "Pd", "As", "As", "As", "As", "As", "Al", "Al", "Al", "Al", "Al", "As", "As", "As", "As", "As", "Ga", "Ga", "Ga", "Ga", "Ga", "As", "As", "As", "As", "As", "Al", "Al", "Al", "Al", "Al", "As", "As", "As", "As", "As", "Ga", "Ga", "Ga", "Ga", "Ga", "As", "As", "As", "As", "As", "Al", "Al", "Al", "Al", "Al", "As", "As", "As", "As", "As", "Ga", "Ga", "Ga", "Ga", "Ga", "As", "As", "As", "As", "As", "Al", "Al", "Al", "Al", "Al", "As", "As", "As", "As", "As", "Ga", "Ga", "Ga", "Ga", "Ga", "As", "As", "As", "As", "As", "Pd", "Pd", "Pd", "Pd", "Pd", "Pd", "Pd", "Zr", "Zr", "Pd", "Pd", "Zr", "Zr", "Zr", "Pd", "Zr", "Pd", "Pd", "Pd", "Pd", "Pd", "Pd", "Pd", "Pd", "Pd", "Pd", "Pd", "Pd", "Pd", "Pd", "Zr", "Zr", "Zr", "Pd", "Pd", "Pd", "Zr", "Zr", "Zr", "Pd", "Pd", "Pd", "Pd", "Pd", "Pd", "Pd", "Pd", "Pd", "Pd", "Pd", "Pd", "Pd", "Pd", "Pd", "Pd", "Pd", "Pd", "Zr", "Zr", "Zr", "Zr", "Zr", "Zr", "Pd", "Pd", "Pd", "Pd", "Pd", "Pd", "Pd", "Pd", "Pd", "Pd", "Pd", "Pd", "Pd", "Pd", "Pd", "Zr", "Zr", "Zr", "Pd", "Pd", "Pd"], "cartesian_positions_angstrom": [[-4.487, 6.447, -15.866], [-3.838, 3.68, -15.87], [-1.197, 3.017, -15.821], [-6.531, 4.391, -15.842], [-5.154, 9.081, -15.802], [0.84, 5.052, -15.78], [1.535, 2.362, -15.737], [-9.838, 7.756, -15.718], [-1.827, 5.724, -15.766], [-7.871, 9.71, -15.669], [3.518, 4.372, -15.662], [-7.203, 7.048, -15.687], [-4.92, 4.873, -13.615], [-2.416, 4.106, -13.566], [-5.563, 7.504, -13.548], [-2.987, 6.826, -13.493], [-6.246, 10.21, -13.44], [-0.337, 6.141, -13.481], [-10.958, 8.94, -13.426], [0.299, 3.503, -13.441], [-1.623, 1.504, -13.422], [-7.626, 5.476, -13.408], [-8.888, 10.909, -13.344], [-8.228, 8.206, -13.112], [1.938, 4.014, -11.349], [-2.062, 8.001, -11.379], [-6.421, 8.068, -11.356], [-9.956, 8.055, -11.313], [-1.55, 4.032, -11.307], [-6.111, 6.005, -9.988], [-1.96, 2.031, -9.944], [-1.975, 6.031, -9.948], [-6.052, 10.047, -9.909], [-10.004, 10.059, -9.886], [-4.047, 6.018, -8.595], [0.032, 6.053, -8.524], [-8.062, 6.0, -8.51], [0.021, 2.003, -8.496], [-8.022, 10.055, -8.47], [-4.017, 4.041, -7.108], [-4.018, 7.993, -7.109], [0.007, 4.039, -7.1], [-8.029, 8.017, -7.082], [0.008, 0.019, -7.05], [-10.026, 8.029, -5.652], [-2.01, 8.026, -5.678], [-6.017, 8.021, -5.67], [2.004, 4.018, -5.659], [-2.006, 4.025, -5.676], [-6.022, 10.037, -4.256], [-2.007, 6.022, -4.256], [-6.022, 6.022, -4.256], [-10.037, 10.037, -4.256], [-2.007, 2.007, -4.256], [-8.029, 6.022, -2.844], [0.0, 6.022, -2.844], [-4.015, 6.022, -2.844], [-8.029, 10.037, -2.844], [0.0, 2.007, -2.844], [-8.029, 8.029, -1.422], [-4.015, 4.015, -1.422], [-4.015, 8.029, -1.422], [0.0, 0.0, -1.422], [0.0, 4.015, -1.422], [-10.037, 8.029, 0.0], [-2.007, 8.029, 0.0], [-6.022, 8.029, 0.0], [2.007, 4.015, 0.0], [-2.007, 4.015, 0.0], [-6.022, 10.037, 1.411], [-2.007, 6.022, 1.411], [-6.022, 6.022, 1.411], [-10.037, 10.037, 1.411], [-2.007, 2.007, 1.411], [-8.029, 6.022, 2.822], [0.0, 6.022, 2.822], [-4.015, 6.022, 2.822], [-8.029, 10.037, 2.822], [0.0, 2.007, 2.822], [-8.029, 8.029, 4.245], [-4.015, 4.015, 4.245], [-4.015, 8.029, 4.245], [0.0, 0.0, 4.245], [0.0, 4.015, 4.245], [-10.036, 8.013, 5.688], [-2.01, 8.043, 5.666], [-6.033, 8.023, 5.684], [2.022, 4.006, 5.675], [-2.007, 4.011, 5.66], [-2.005, 6.029, 7.038], [-1.993, 2.009, 7.068], [-10.001, 10.026, 7.086], [-6.043, 6.019, 7.096], [-6.058, 10.018, 7.11], [-0.009, 6.018, 8.455], [0.026, 2.041, 8.469], [-3.997, 6.022, 8.471], [-8.065, 5.981, 8.529], [-8.038, 10.0, 8.589], [-3.962, 4.014, 9.849], [-0.026, 0.048, 9.902], [0.03, 4.04, 9.913], [-3.999, 7.988, 9.948], [-8.1, 7.943, 10.016], [2.013, 4.469, 11.306], [-5.941, 4.018, 11.33], [-6.008, 7.598, 11.371], [-1.983, 3.857, 11.348], [-10.154, 8.068, 11.423], [-5.718, 5.775, 13.059], [-3.017, 5.096, 13.338], [-0.375, 4.33, 13.402], [0.278, 1.598, 13.437], [-8.414, 6.37, 13.458], [-0.967, 7.048, 13.422], [-7.064, 10.985, 13.511], [-2.372, 2.244, 13.482], [-3.708, 7.726, 13.488], [2.241, 3.535, 13.534], [-6.376, 8.429, 13.579], [-9.022, 9.059, 13.636], [-1.5, 5.453, 15.654], [-6.851, 6.778, 15.716], [-4.197, 6.104, 15.688], [-0.15, 0.115, 15.753], [-6.149, 4.143, 15.733], [-0.81, 2.779, 15.77], [-3.515, 3.474, 15.744], [1.16, 4.753, 15.819], [-4.823, 8.828, 15.84], [-9.51, 7.454, 15.866], [1.828, 2.118, 15.861], [-7.455, 9.501, 15.889], [-1.038, 7.004, 18.098], [0.298, 1.653, 18.162], [-6.379, 8.338, 18.171], [-8.379, 6.34, 18.176], [-3.042, 5.005, 18.084], [2.31, 3.669, 18.167], [-3.703, 7.669, 18.151], [-2.379, 2.329, 18.144], [-9.057, 9.016, 18.222], [-5.711, 5.672, 18.11], [-0.378, 4.33, 18.131], [-7.054, 11.029, 18.194], [-4.59, 4.541, 20.447], [0.758, 3.208, 20.476], [-5.921, 9.888, 20.497], [-7.915, 7.869, 20.526], [-2.571, 6.534, 20.472], [-1.235, 1.187, 20.497], [-7.253, 5.234, 20.498], [-1.918, 3.906, 20.472], [-8.599, 10.596, 20.522], [-5.282, 7.208, 20.498], [0.058, 5.88, 20.472], [-10.642, 8.553, 20.522], [-5.717, 5.669, 22.843], [-0.37, 4.336, 22.819], [-7.052, 11.018, 22.859], [-8.39, 6.334, 22.862], [-3.046, 5.005, 22.823], [2.31, 3.664, 22.839], [-1.038, 7.012, 22.825], [0.303, 1.656, 22.84], [-6.382, 8.342, 22.864], [-3.71, 7.676, 22.849], [-2.376, 2.328, 22.825], [-9.061, 9.012, 22.865], [-6.846, 6.794, 25.236], [-1.502, 5.465, 25.188], [-0.154, 0.1, 25.197], [-4.182, 6.107, 25.193], [1.173, 4.764, 25.16], [-9.525, 7.433, 25.208], [-6.157, 4.135, 25.194], [-0.798, 2.792, 25.16], [-7.486, 9.469, 25.209], [-3.524, 3.474, 25.165], [1.837, 2.125, 25.18], [-4.857, 8.817, 25.216], [-1.036, 7.022, 27.517], [0.307, 1.65, 27.506], [-6.382, 8.342, 27.596], [-8.398, 6.333, 27.583], [-3.051, 5.011, 27.524], [2.306, 3.652, 27.506], [-3.716, 7.681, 27.55], [-2.376, 2.331, 27.472], [-9.058, 9.004, 27.538], [-5.714, 5.674, 27.584], [-0.362, 4.332, 27.497], [-7.058, 11.006, 27.545]]}, "structure_relaxed_in_r2scan": {"lattice_angstrom": [[4.015, 4.015, 0.0], [-12.044, 8.029, 0.0], [2.595, -2.524, 45.601]], "species": ["Pd", "Pd", "Pd", "Pd", "Pd", "Pd", "Pd", "Pd", "Zr", "Pd", "Zr", "Zr", "Zr", "Pd", "Pd", "Pd", "Zr", "Pd", "Pd", "Zr", "Pd", "Pd", "Pd", "Pd", "As", "As", "As", "As", "As", "Al", "Al", "Al", "Al", "Al", "As", "As", "As", "As", "As", "Ga", "Ga", "Ga", "Ga", "Ga", "As", "As", "As", "As", "As", "Al", "Al", "Al", "Al", "Al", "As", "As", "As", "As", "As", "Ga", "Ga", "Ga", "Ga", "Ga", "As", "As", "As", "As", "As", "Al", "Al", "Al", "Al", "Al", "As", "As", "As", "As", "As", "Ga", "Ga", "Ga", "Ga", "Ga", "As", "As", "As", "As", "As", "Al", "Al", "Al", "Al", "Al", "As", "As", "As", "As", "As", "Ga", "Ga", "Ga", "Ga", "Ga", "As", "As", "As", "As", "As", "Pd", "Pd", "Pd", "Pd", "Pd", "Pd", "Pd", "Zr", "Zr", "Pd", "Pd", "Zr", "Zr", "Zr", "Pd", "Zr", "Pd", "Pd", "Pd", "Pd", "Pd", "Pd", "Pd", "Pd", "Pd", "Pd", "Pd", "Pd", "Pd", "Pd", "Zr", "Zr", "Zr", "Pd", "Pd", "Pd", "Zr", "Zr", "Zr", "Pd", "Pd", "Pd", "Pd", "Pd", "Pd", "Pd", "Pd", "Pd", "Pd", "Pd", "Pd", "Pd", "Pd", "Pd", "Pd", "Pd", "Pd", "Zr", "Zr", "Zr", "Zr", "Zr", "Zr", "Pd", "Pd", "Pd", "Pd", "Pd", "Pd", "Pd", "Pd", "Pd", "Pd", "Pd", "Pd", "Pd", "Pd", "Pd", "Zr", "Zr", "Zr", "Pd", "Pd", "Pd"], "cartesian_positions_angstrom": [[-4.478, 6.463, -15.842], [-3.83, 3.694, -15.845], [-1.202, 3.028, -15.812], [-6.53, 4.395, -15.829], [-5.153, 9.08, -15.796], [0.853, 5.077, -15.767], [1.542, 2.366, -15.742], [-9.827, 7.774, -15.723], [-1.827, 5.723, -15.708], [-7.88, 9.721, -15.683], [3.519, 4.383, -15.65], [-7.194, 7.052, -15.685], [-4.917, 4.906, -13.613], [-2.413, 4.111, -13.538], [-5.582, 7.531, -13.533], [-3.004, 6.855, -13.457], [-6.271, 10.211, -13.488], [-0.346, 6.168, -13.478], [-10.943, 8.95, -13.434], [0.314, 3.51, -13.468], [-1.612, 1.518, -13.406], [-7.645, 5.501, -13.427], [-8.903, 10.912, -13.337], [-8.256, 8.221, -13.126], [1.914, 4.021, -11.344], [-1.935, 7.967, -11.366], [-6.495, 8.021, -11.338], [-9.978, 8.049, -11.302], [-1.486, 4.047, -11.29], [-6.102, 5.964, -9.995], [-1.961, 2.046, -9.962], [-1.951, 6.02, -9.934], [-6.06, 10.024, -9.924], [-10.009, 10.066, -9.893], [-4.037, 6.018, -8.592], [0.047, 6.05, -8.506], [-8.057, 5.969, -8.514], [0.018, 2.003, -8.496], [-8.027, 10.055, -8.471], [-4.01, 4.04, -7.106], [-4.019, 7.983, -7.1], [0.014, 4.035, -7.097], [-8.034, 8.003, -7.102], [0.006, 0.016, -7.056], [-10.025, 8.028, -5.659], [-2.006, 8.027, -5.676], [-6.025, 8.018, -5.674], [2.006, 4.016, -5.656], [-2.002, 4.025, -5.674], [-6.022, 10.037, -4.256], [-2.007, 6.022, -4.256], [-6.022, 6.022, -4.256], [-10.037, 10.037, -4.256], [-2.007, 2.007, -4.256], [-8.029, 6.022, -2.844], [0.0, 6.022, -2.844], [-4.015, 6.022, -2.844], [-8.029, 10.037, -2.844], [0.0, 2.007, -2.844], [-8.029, 8.029, -1.422], [-4.015, 4.015, -1.422], [-4.015, 8.029, -1.422], [0.0, 0.0, -1.422], [0.0, 4.015, -1.422], [-10.037, 8.029, 0.0], [-2.007, 8.029, 0.0], [-6.022, 8.029, 0.0], [2.007, 4.015, 0.0], [-2.007, 4.015, 0.0], [-6.022, 10.037, 1.411], [-2.007, 6.022, 1.411], [-6.022, 6.022, 1.411], [-10.037, 10.037, 1.411], [-2.007, 2.007, 1.411], [-8.029, 6.022, 2.822], [0.0, 6.022, 2.822], [-4.015, 6.022, 2.822], [-8.029, 10.037, 2.822], [0.0, 2.007, 2.822], [-8.029, 8.029, 4.245], [-4.015, 4.015, 4.245], [-4.015, 8.029, 4.245], [0.0, 0.0, 4.245], [0.0, 4.015, 4.245], [-10.036, 8.013, 5.68], [-2.011, 8.046, 5.667], [-6.035, 8.015, 5.683], [2.02, 4.009, 5.669], [-2.009, 4.014, 5.654], [-2.004, 6.028, 7.047], [-1.992, 2.014, 7.07], [-9.998, 10.029, 7.088], [-6.059, 6.013, 7.122], [-6.065, 10.014, 7.107], [-0.004, 6.017, 8.463], [0.029, 2.051, 8.456], [-3.996, 6.022, 8.479], [-8.094, 5.973, 8.544], [-8.035, 10.005, 8.592], [-3.949, 4.012, 9.862], [-0.028, 0.066, 9.9], [0.053, 4.037, 9.937], [-4.021, 7.967, 9.984], [-8.135, 7.948, 10.033], [2.031, 4.518, 11.3], [-5.941, 4.019, 11.333], [-6.059, 7.495, 11.369], [-1.967, 3.822, 11.353], [-10.179, 8.186, 11.425], [-5.698, 5.743, 13.149], [-3.008, 5.079, 13.356], [-0.366, 4.344, 13.412], [0.294, 1.598, 13.477], [-8.385, 6.356, 13.493], [-0.962, 7.066, 13.453], [-7.034, 10.983, 13.493], [-2.373, 2.252, 13.518], [-3.699, 7.709, 13.563], [2.24, 3.55, 13.537], [-6.355, 8.416, 13.57], [-8.997, 9.07, 13.652], [-1.498, 5.453, 15.675], [-6.853, 6.796, 15.735], [-4.189, 6.097, 15.729], [-0.154, 0.12, 15.732], [-6.137, 4.154, 15.772], [-0.797, 2.792, 15.797], [-3.516, 3.476, 15.776], [1.162, 4.752, 15.844], [-4.828, 8.832, 15.855], [-9.51, 7.459, 15.878], [1.838, 2.129, 15.867], [-7.444, 9.511, 15.88], [-1.039, 7.004, 18.115], [0.302, 1.652, 18.162], [-6.374, 8.351, 18.167], [-8.375, 6.347, 18.179], [-3.043, 5.001, 18.104], [2.309, 3.667, 18.169], [-3.7, 7.676, 18.15], [-2.379, 2.323, 18.14], [-9.05, 9.025, 18.2], [-5.709, 5.68, 18.121], [-0.378, 4.329, 18.133], [-7.05, 11.032, 18.182], [-4.587, 4.537, 20.456], [0.762, 3.202, 20.473], [-5.915, 9.888, 20.49], [-7.909, 7.867, 20.512], [-2.564, 6.526, 20.47], [-1.226, 1.18, 20.489], [-7.246, 5.238, 20.493], [-1.91, 3.904, 20.471], [-8.588, 10.6, 20.51], [-5.284, 7.201, 20.493], [0.055, 5.868, 20.467], [-10.639, 8.546, 20.509], [-5.716, 5.669, 22.828], [-0.367, 4.337, 22.807], [-7.051, 11.021, 22.84], [-8.39, 6.337, 22.842], [-3.044, 5.004, 22.812], [2.313, 3.663, 22.822], [-1.034, 7.011, 22.81], [0.305, 1.657, 22.824], [-6.383, 8.343, 22.839], [-3.71, 7.675, 22.831], [-2.372, 2.328, 22.807], [-9.06, 9.016, 22.84], [-6.847, 6.797, 25.194], [-1.5, 5.47, 25.163], [-0.157, 0.105, 25.173], [-4.184, 6.103, 25.164], [1.172, 4.763, 25.135], [-9.532, 7.427, 25.178], [-6.148, 4.14, 25.164], [-0.789, 2.799, 25.135], [-7.482, 9.477, 25.173], [-3.521, 3.478, 25.139], [1.836, 2.13, 25.152], [-4.859, 8.822, 25.182], [-1.03, 7.023, 27.476], [0.306, 1.649, 27.469], [-6.387, 8.342, 27.539], [-8.396, 6.331, 27.528], [-3.039, 5.012, 27.485], [2.305, 3.653, 27.472], [-3.714, 7.686, 27.513], [-2.369, 2.333, 27.447], [-9.066, 9.005, 27.503], [-5.709, 5.675, 27.532], [-0.358, 4.333, 27.463], [-7.059, 11.007, 27.505]]}}], "notes_on_the_results": {"notes": ["in cell 1 the two interfaces together are rich in the semiconductor's anions, as the search could choose among a face's endings and add atoms; a real contact with fewer to draw on could have another barrier", "the search could add or remove atoms at the chemical potentials given, as if from a reservoir, and the interface energy includes what that gained; had the two crystals been their only source, with pure elements left over or the alloy's proportions shifted, the same cells would give 1.34 J/m², or less if those elements reacted in turn", "along (001) this ordered alloy is a stack of pure planes, and the search tried only three of each face's four endings, so which parent compound's layer meets the contact, and a surplus of up to a plane, may come from that limit or from only a slight preference"]}, "run_times": ["structure search with the learned potential PET-MAD (193 atoms): 1,081 s on 16 vCPUs (AMD EPYC).", "r²SCAN relaxation in our DFT code (193 atoms): 274 s on 60 vCPUs (AMD EPYC).", "r²SCAN single point in our DFT code (193 atoms): 831 s on 60 vCPUs (AMD EPYC)."]}